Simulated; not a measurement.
{"formula": "BiSb3Se6", "space_group": "P2_1/m", "property": "point defect", "of": {"defect": "Cr on Sb's site", "site": ["Sb", "2e", 0.3521, 0.25, 0.9323]}, "method": {"name": "HSE06 supercell at one k-point, with the atoms held where r²SCAN+rVV10 left them after a search in PBEsol, and corrected for its size", "program": "VASP 6.6.1, with our DFT code for the band gap and the permittivities, and pydefect 0.10.1 for the correction", "known_error": "Twelve levels of V to Ni in five semiconductors, none an oxide or halide, lay 0.2 eV too near the valence band on average and up to 0.75."}, "notes": ["Charges from +3 to −1 were calculated, in a supercell of 60 atoms whose images lie 11.9 Å apart. There, at one mean-value k-point, away from Γ, VASP relaxed 29 defect structures with PBEsol, and then, with r²SCAN+rVV10, the best at each charge that the defect held. A relaxation stops, often at its first step in the second functional, once it is predicted to gain under 4 meV more in the first or 8 meV in the second, and that gain is counted. One that runs out of steps may have up to 50 meV left. The size correction (after Kumagai and Oba) uses a static permittivity of 31 to 135 by axis. Of three sites it is on the one that is lowest at a charge of +3, by 0.37 and 0.67 eV in PBEsol. Its other charges were started only there, and on another site its levels may differ.", "Only the nearest neighbours are listed, so longer bonds may be left out.", "The remaining notes are on the crystal's structure and ground state.", "The ground state's band edges weren't searched for again with spin–orbit coupling, so its gap with that may be too wide. The ground state's two gaps alone don't show whether spin–orbit coupling has inverted the bands.", "Without spin–orbit coupling, the gap in r²SCAN+rVV10 of a compound of Pb, Bi or Po can be far wider than the real one, as it is in PbTe and Bi₂Te₃.", "With spin–orbit coupling a gap in r²SCAN+rVV10 is usually too narrow, unless the bands are inverted, so it needn't be nearer the real one than the gap without."], "caution": "Some of these results are doubtful; see the notes after them.", "values": {"host_band_gap_eV": 0.83, "stable_charges": [0], "further_charges_may_be_stable": true, "transition_levels": []}, "structure": {"cell": {"a": 11.912, "b": 4.034, "c": 12.282, "beta": 105.68}, "sites": [["Bi", "2e", 0.1757, 0.25, 0.4963], ["Sb", "2e", 0.3521, 0.25, 0.9323], ["Sb", "2e", 0.5865, 0.25, 0.6448], ["Sb", "2e", 0.9426, 0.25, 0.1678], ["Se", "2e", 0.1313, 0.25, 0.9836], ["Se", "2e", 0.2521, 0.25, 0.2946], ["Se", "2e", 0.5859, 0.25, 0.9066], ["Se", "2e", 0.6128, 0.25, 0.4397], ["Se", "2e", 0.7589, 0.25, 0.2428], ["Se", "2e", 0.975, 0.25, 0.6204]], "relaxed_in": "r²SCAN+rVV10", "starting_structure": "a calculated one from the Alexandria database"}, "ground_state": {"method": "r²SCAN+rVV10", "program": "our DFT code", "energy_above_hull_meV_per_atom": 23, "magnetic_order": "none"}, "notes_on_the_results": {"notes": ["VASP then ran HSE06 on four of the defect's structures and on the perfect cell, with the atoms held. Those are the states that were stable in r²SCAN or might become so, with any other spin that lay lowest in PBEsol but that neither of the two could hold, and the hybrid hasn't tested any other charge. The valence-band top is the perfect cell's highest level, moved by r²SCAN's step from its k-point to the true top, and the gap of 0.8 eV is HSE06's by our DFT code. These values leave out spin–orbit coupling, which narrows the ground state's gap by 0.24 eV.", "The defect is neutral at every Fermi level, with no level found in the gap. No positive state was found to be stable in the gap. No negative state was found to be stable in the gap (though the crossing (0/−1) lies only 0.07 eV inside the conduction band).", "Counting from the valence-band top, the study from r²SCAN+rVV10's energies, in the same gap, has no level in the gap.", "At a charge of 0, with three unpaired electrons and 87% of the atoms' spin on one Cr, it has 6 Se at 2.57 to 2.60 Å, where Sb had 6 Se at 2.78 to 2.98 Å.", "In HSE06 some of the charge is in a band at a charge of +2, so that state is left out.", "Where Cr has a partly filled d or f shell, its levels are less sure, since its structures and spins come from semilocal functionals, and a hybrid too can misplace such a shell. At a charge of +3 a state with two unpaired electrons lay lowest in PBEsol, but had some of its charge in a band. So the one that was kept, with no unpaired electrons, may be an excited state, and that charge more stable than it seems.", "These further numbers aren't settled. A state at a charge of +3 isn't counted, since a carrier is held only weakly or loosely, and a distortion that wasn't calculated might trap it. If it is counted, then by HSE06's own states, at +3, +2, 0 and −1, the uncounted state at a charge of +3 misses being stable by 0.34 eV. The energy of so spread a hole depends on the cell. At its one k-point, the perfect crystal's highest filled level lies 0.23 eV below the valence-band top, and the hole gains up to 0.08 eV by exchange with itself."]}, "run_times": {"this_property": ["Our DFT code, r²SCAN single point, 2 runs (20 atoms): 9 s (18 k-points) and 41 s (72 k-points) on 4 vCPUs.", "Our DFT code, r²SCAN single point with band energies, 2 runs (20 atoms, 48 k-points): 61 s (bands at 26 k-points) and 90 s (bands at 101 k-points) on 4 vCPUs (Intel Xeon 6975P-C).", "Our DFT code, r²SCAN single point with band energies (20 atoms, 48 k-points, bands at 53 k-points): 3 s on one H100 GPU.", "Our DFT code, HSE06 single point with band energies (20 atoms, 36 k-points, bands at 7 k-points): 2.4 h on 32 vCPUs (Intel Xeon).", "Our DFT code, r²SCAN single point with band energies (20 atoms, 36 k-points, bands at 4 k-points): 65 s on 4 vCPUs (Intel Xeon).", "Our DFT code, r²SCAN DFPT Γ-point phonons, permittivity and Born charges with their ground state (20 atoms, 48 k-points, 144-point k-mesh for the density and further k-points of its own for the field's response): 6.9 min on 16 vCPUs (AMD EPYC).", "Our DFT code, r²SCAN DFPT Γ-point phonons with their ground state (20 atoms, 180 k-points): 5.4 min on 16 vCPUs (AMD EPYC).", "pydefect, finite-size charge corrections, 33 runs: 1 to 3 s each on 4 vCPUs, summing to 71 s.", "Its runs, timed or not, include those on the perfect crystal, and the semilocal search for the defect's structures."]}}